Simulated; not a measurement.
{"formula": "BaAg2GeTeSe3", "space_group": "P1", "property": "spin–orbit splittings at the band edges", "method": {"name": "r²SCAN with spin–orbit coupling", "program": "dft", "known_error": "In our tests on 11 semiconductors with no atom heavier than tellurium, r²SCAN's split-off energies were typically 5% under the measured ones (in Carrier and Wei, arXiv:cond-mat/0403409), while its gaps are usually too narrow, and its spin splittings have had only one test against measurement (Sakano et al., arXiv:1205.3005)."}, "notes": ["The bands, and so the gap, were made self-consistent with spin–orbit coupling, with no atom moved.", "Coordinates of k are in the reciprocal axes of the conventional cell.", "The remaining notes are on the crystal's structure and ground state.", "r²SCAN+rVV10 puts Cu's and Ag's filled d levels too high, so such a compound's gap is typically 0.6 to 1.1 eV too narrow, and can close."], "caution": "Some of these results are doubtful; see the notes after them.", "values": {"r²SCAN_gap_without_the_coupling_eV": 0.2, "r²SCAN_gap_with_the_coupling_eV": 0.21, "valence_top_at": "near k = (0.49, 0.48, −0.48)", "conduction_bottom_at": "near k = (0.5, 0.48, −0.49)", "valence_spin_splitting_meV": 15, "valence_spin_splitting_coefficient_α_eV_Å": 0.31, "conduction_spin_splitting_meV": 13, "conduction_spin_splitting_coefficient_α_eV_Å": 0.33}, "structure": {"cell": {"a": 6.522, "b": 6.582, "c": 6.675, "alpha": 112.35, "beta": 114.11, "gamma": 100.65}, "sites": [["Ag", "1a", 0, 0, 0], ["Ag", "1a", 0.379, 0.3477, 0.0063], ["Ba", "1a", 0.2007, 0.6664, 0.531], ["Ge", "1a", 0.6655, 0.1412, 0.4871], ["Te", "1a", 0.0247, 0.5168, 0.9044], ["Se", "1a", 0.3093, 0.1692, 0.486], ["Se", "1a", 0.6575, 0.1313, 0.1251], ["Se", "1a", 0.7137, 0.8003, 0.5051]], "relaxed_in": "r²SCAN+rVV10", "starting_structure": "a calculated one from the Open Quantum Materials Database"}, "ground_state": {"method": "r²SCAN+rVV10", "program": "dft", "energy_above_hull_meV_per_atom": 25, "magnetic_order": "none"}, "notes_on_the_results": {"notes": ["r²SCAN's gap with the coupling, 0.21 eV, is well under HSE06's with spin–orbit coupling, 0.64, which can make the spin splittings many times too large.", "Without the coupling, neither edge is a threefold level that lies clear of the other bands, so no split-off energy is given.", "Spins at the valence edge: the band's two branches lie 15 meV apart. The edge lies 0.025 Å⁻¹ from the zone-boundary point k = (0.5, 0.5, −0.5), where time reversal makes them meet, and 3.5 meV higher than the band there. Near that point they part by 2αk, with a linear coefficient α of 0.31 eV Å roughly along [1 3 −1], 0.12 roughly along [1 1 2], and next to nothing at right angles to both. The spins turn the opposite way to k as k goes round the point, in Dresselhaus's pattern. Their component along any one axis makes up at most 88% of their squared length, with each direction of k weighted by its splitting squared. Rashba's pattern makes up 7% of the spins' squared length, with the same weights.", "Spins at the conduction edge: the band's two branches lie 13 meV apart. The edge lies 0.020 Å⁻¹ from the zone-boundary point k = (0.5, 0.5, −0.5), where time reversal makes them meet, and 2.9 meV lower than the band there. Near that point they part by 2αk, with a linear coefficient α of 0.33 eV Å roughly along [1 3 0], 0.08 roughly along [0 1 2], and next to nothing at right angles to both. The spins keep mostly to one axis, roughly along [3 2 −1]. Their component along it makes up 94% of their squared length, with each direction of k weighted by its splitting squared. Rashba's pattern makes up 29% of the spins' squared length, with the same weights."]}, "run_times": {"this_property": ["r²SCAN single point, 2 runs (8 atoms): 19 s (48 k-points) and 46 s (180 k-points) on 4 vCPUs (AMD EPYC).", "r²SCAN single point with band energies (8 atoms, 5×5×5 k-mesh, bands at 260 k-points): 28 s on 16 vCPUs (AMD EPYC).", "r²SCAN single point with band energies (8 atoms, 5×5×5 k-mesh, bands at 7 k-points): 37 s on 4 vCPUs (AMD EPYC).", "r²SCAN+SOC single point with band energies (8 atoms, 4×4×4 k-mesh, with a search for the band edges over many further k-points): 59 s on 16 vCPUs (AMD EPYC).", "Together these used 30 vCPU-minutes."]}}